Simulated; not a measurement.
{"formula": "NaH2AsO4·H2O", "space_group": "P2_12_12_1", "property": "spin–orbit splittings at the band edges", "method": {"name": "r²SCAN with spin–orbit coupling", "program": "dft", "known_error": "In our tests on 11 semiconductors with no atom heavier than tellurium, r²SCAN's split-off energies were typically 5% under the measured ones (in Carrier and Wei, arXiv:cond-mat/0403409), while its gaps are usually too narrow, and its spin splittings have had only one test against measurement (Sakano et al., arXiv:1205.3005)."}, "notes": ["The bands, and so the gap, were made self-consistent with spin–orbit coupling, with no atom moved.", "Coordinates of k are in the reciprocal axes of the conventional cell.", "The remaining notes are on the crystal's structure and ground state.", "The gap in r²SCAN is typically 20 to 30% too narrow, by our tests."], "values": {"r²SCAN_gap_without_the_coupling_eV": 4.86, "r²SCAN_gap_with_the_coupling_eV": 4.86, "valence_top_at": "near k = (0.42, 0, 0.33)", "conduction_bottom_at": "Γ", "valence_spin_splitting_meV": 1, "conduction_spin_splitting_meV": 0, "conduction_spin_splitting_coefficient_α_eV_Å": "under 0.05"}, "structure": {"cell": {"a": 5.114, "b": 8.41, "c": 10.295}, "sites": [["Na", "4a", 0.0768, 0.0948, 0.0915], ["H", "4a", 0.0408, 0.5076, 0.8012], ["H", "4a", 0.0565, 0.4487, 0.0492], ["H", "4a", 0.1402, 0.8835, 0.3499], ["H", "4a", 0.179, 0.2684, 0.3922], ["As", "4a", 0.0838, 0.3051, 0.6588], ["O", "4a", 0.0721, 0.8648, 0.4373], ["O", "4a", 0.172, 0.3929, 0.5211], ["O", "4a", 0.1759, 0.4202, 0.7896], ["O", "4a", 0.1975, 0.1229, 0.6856], ["O", "4a", 0.2452, 0.1971, 0.3219]], "relaxed_in": "r²SCAN", "starting_structure": "a calculated one from the Open Quantum Materials Database"}, "ground_state": {"method": "r²SCAN", "program": "dft", "energy_above_hull_meV_per_atom": 0, "magnetic_order": "none"}, "notes_on_the_results": {"notes": ["Without the coupling, neither edge is a threefold level that lies clear of the other bands, so no split-off energy is given.", "Spins at the valence edge: the band's two branches lie 1.4 meV apart. The edge lies 0.144 Å⁻¹ from the zone-boundary point k = (0.5, 0, 0.5), where time reversal makes them meet, and 2.4 meV higher than the band there. That is more than the splitting, so the edge has been moved by something else, and no linear coefficient describes it.", "Spins at the conduction edge: the band's two branches lie within 1 meV of each other. Near Γ they have no splitting that is linear in k, or one with a coefficient under 0.05 eV Å."]}, "run_times": {"this_property": ["r²SCAN+SOC single point with band energies (44 atoms, 24 k-points, with a search for the band edges over many further k-points): 2.4 min on 16 vCPUs (AMD EPYC)."]}}